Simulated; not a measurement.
{"formula": "YVO4", "space_group": "I4_1/a", "property": "band gap's change with temperature", "method": {"name": "the non-adiabatic theory of Allen, Heine and Cardona, with r²SCAN's electrons and harmonic phonons from displaced atoms in a supercell, and a learned potential's thermal expansion", "program": "VASP 6.6.1, with our DFT code for the Born charges, the electronic permittivity and the expansion's effect on the gap; UPET 0.3.1 for the learned potentials; phonopy 4.13.0 to test the phonons; and our own scripts for the force constants, the longest polar waves, Fröhlich's estimate and the expansion", "known_error": "In our tests on tetrahedral group IV, III–V and II–VI semiconductors, 12 slopes near 300 K were typically 12% off measurement, mostly too gentle, and 15 zero-point shifts 40% off (most against the values in Miglio et al., arXiv:2011.12765), mostly too large in size, but other crystals may err far more: in LiH the method missed nearly all of the gap's measured fall from 0 to 300 K."}, "notes": ["Each shift, and each change of the cell, is from the static crystal, whose atoms are at rest. A band edge's shift is positive upward in energy. The edges' wave vectors are the ground state's, and a real or warm crystal may order its valleys otherwise. Excitons, spin–orbit coupling and the phonons' anharmonicity are left out.", "The thermal expansion is by the quasi-harmonic approximation to first order, in the learned potential PET-OMAD, on a structure that the potential relaxed and DFT didn't. Its strains are put on the cell that is given, and DFT gives their effect on the gap.", "Such potentials' expansions are typically 10 to 20% off measurement, and sometimes far more, and they often err on which axis expands more.", "The phonons were calculated in one supercell, of 96 atoms and with one wave vector for its electrons, and interpolated to a mesh of 14×14×14, with a correction for longer polar waves.", "A broadening of the levels by 20 meV leaves the polar phonons' part of the slope unsure by about 20%, and usually too steep.", "Fröhlich's binding, αħω, is what the field of the polar phonons alone would give a carrier at its band edge, and is only for comparison. Its mass is the square of the mean of √m over directions and over the edge's bands, a polar phonon's energy from the edge.", "The gap at 300 K is the ground state's gap plus the shift, so it has that gap's error.", "The remaining notes are on the crystal's structure and ground state.", "A real form can lie above another if it is made at high pressure or temperature. DFT can also misrank two forms, as r²SCAN puts rutile above anatase, and hcp Co above bcc.", "In our tests on thirteen oxides of pentavalent V, the gap in r²SCAN was from 13% narrower than the measured one to 30% wider, and more often wider."], "structure": {"origin_choice": 2, "cell": {"a": 5.027, "c": 11.205}, "sites": [["Y", "4a", 0, 0.25, 0.125], ["V", "4b", 0, 0.25, 0.625], ["O", "16f", 0.1447, 0.0034, 0.2946]], "relaxed_in": "r²SCAN", "starting_structure": "a calculated one from the Materials Project"}, "values": {"slope_at_300_K_meV_per_K": -0.77, "zero_point_shift_meV": -617, "shift_at_300_K_meV": -731, "change_from_0_to_300_K_meV": -114, "band_gap_at_300_K_in_r²SCAN_eV": 2.44, "by_vibrations_at_a_fixed_lattice": {"slope_at_300_K_meV_per_K": -0.75, "zero_point_shift_meV": -610, "shift_at_300_K_meV": -722}, "by_thermal_expansion": {"slope_at_300_K_meV_per_K": -0.02, "zero_point_shift_meV": -7, "shift_at_300_K_meV": -9}, "valence_edge_at_a_fixed_lattice": {"at": "Γ", "slope_at_300_K_meV_per_K": 0.36, "zero_point_shift_meV": 273, "shift_at_300_K_meV": 331}, "conduction_edge_at_a_fixed_lattice": {"at": "Γ", "slope_at_300_K_meV_per_K": -0.39, "zero_point_shift_meV": -337, "shift_at_300_K_meV": -392}, "frohlich_coupling": {"hole": 3.8, "electron": 4.4}, "frohlich_binding_meV": {"hole": 258, "electron": 292}, "frohlich_mass_m_e": {"hole": 3.0, "electron": 3.8}, "mean_electronic_permittivity": 4.6, "mean_static_permittivity": 15.2, "mean_polar_phonon_meV": 67, "mean_phonon_meV": 49, "rms_displacement_along_one_axis_pm": {"O": {"0 K": 5.7, "300 K": 8.3}, "V": {"0 K": 3.7, "300 K": 6.3}, "Y": {"0 K": 3.5, "300 K": 6.6}}, "volume_change_in_a_learned_potential_percent": {"0 K": 0.67, "300 K": 1.04}, "axes_change_at_300_K_in_a_learned_potential_percent": {"a": 0.34, "c": 0.36}}, "measured": ["Measured on YVO4 (I41/amd): band gap 3.8 eV.", "Measured on YVO4 (I41/amd): band gap 3.5 eV (host of activated phosphor).", "Measured on YVO4 (I41/amd): optical gap 3.78 eV (at an unstated temperature, by optical absorption, on a single crystal).", "Measured on YVO4 (I41/amd): static permittivity 11.03 (polycrystal, microwave TE01δ resonator).", "Measured on YVO4 (I41/amd): static permittivity 9.9 (polycrystal, microwave dielectric measurement)."], "ground_state": {"method": "r²SCAN", "program": "our DFT code", "energy_above_hull_meV_per_atom": 23, "band_gap_eV": 3.18, "magnetic_order": "none"}, "notes_on_the_results": {"notes": ["A second learned potential, PET-MAD, gives its own expansion, likewise of a structure that it relaxed, which moves the gap by −7 meV at 0 K and −10 meV at 300 K, with a slope of −0.018 meV/K.", "Halving that mesh moves the shifts at 0 and 300 K by 5 and 11 meV, and the slope by 0.03 meV/K.", "In VASP's runs for the vibrations, the gap between the wave vectors of the ground state's edges is 3.12 eV before any shift.", "The remaining notes are on the crystal's structure and ground state.", "The crystal lies 23 meV per atom above another structure of this formula, a measured one (COD 9009764) in space group I4_1/amd."]}, "run_times": {"this_property": ["Our DFT code, r²SCAN single point, 8 runs (12 atoms): from 4 s (75 k-points) to 11 s (256 k-points) on 4 vCPUs (Intel Xeon), summing to 69 s.", "Our DFT code, r²SCAN DFPT permittivity and Born charges with their ground state (12 atoms, 75 k-points): 37 s on 16 vCPUs (Intel Xeon).", "The learned potential PET-OMAD, relaxation, and quasi-harmonic phonons in supercells (12-atom unit cell): 73 s on 4 vCPUs (AMD EPYC).", "Our DFT code, r²SCAN single point with band energies, 13 runs (12 atoms, 75 k-points): from 4 s (bands at 24 k-points) to 9 s (bands at 15 k-points) on 4 vCPUs, summing to 91 s.", "The learned potential PET-MAD, relaxation, and quasi-harmonic phonons in supercells (12-atom unit cell): 94 s on 4 vCPUs (AMD EPYC)."]}}